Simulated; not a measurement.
{"material": "amorphous SiO₂/largely crystalline HfO₂ with an oxide layer of Al, at 10.9×10¹⁴ cations/cm²", "family": "thinner and thicker dipole layers between amorphous silica and largely crystalline hafnia", "design": {"dopant": "Al", "codopant": null, "share": 50, "cations": 12}, "added_cations_1e14_per_cm2": {"Al": 10.88}, "method": "Learned potentials made this structure. NEP89 quenched the two films, and PET-MAD relaxed them, and then, with every mass set to 25 u, melted the middle of the stack at 5000 K, held it at 3200 K for 4.5 ps, cooled it to 1400 K in 9 ps and then to 100 K, and relaxed it. r²SCAN at 500 eV (PAW, Γ point, dipole correction) then relaxed it for up to 12 steps, towards 0.12 eV/Å. Atoms tagged 0 stayed where the potentials put them, and those tagged 2 moved as one body. The undoped stacks' and crystalline oxides' values were calculated beforehand in the DFT code, with the same PAW files. A threshold shift is the vacuum step of a blank, which is the same stack with a layer of HfO₂, less this stack's. The blank's layer has as many cations as this one. What HSE06 adds to the blank is taken from a blank with eight. No cell was tested for whether bonds still join the silica to the hafnia.", "check_against_measurements": "At this dose the method failed its check. With La, Al and Y, mean shifts from the blank were 0.37 V off, where predicting no shift gives 0.29, though the three came out in the measured order. From the stack with no layer, which wasn't the check's zero, they were 0.20 V off. The measured values were interpolated or scaled from other doses, and the other elements and quantities are unchecked at this one. Measured with Al alone, in other stacks: +40 mV for each 10¹⁴/cm² (Suarez-Segovia et al., IEEE Electron Device Letters), and +0.12 V for 0.56 nm of its oxide (Zheng et al., IEEE Transactions on Electron Devices, 2022).", "limits": "There is no silicon channel, gate metal or fixed charge, and the layer was put at the interface by hand. The potentials have no explicit long-range electrostatics. PET-MAD's energies favour large dipoles more than r²SCAN's do, so it probably exaggerates differences between layers. The slab's free faces can set its gap. The melt's height is fixed by an assumed volume for each oxide, which the added thickness mostly repeats.", "note": "This is one small glass. Its step scatters from glass to glass by 0.6 to 1.2 V, depending on the layer, so only the mean of many is a prediction. A state's shares are as the DFT code divides it among the atoms, and another division would give other shares.", "zero_of_the_shifts": "The blank only adds HfO₂ to HfO₂, which should shift nothing, yet its vacuum step lies 0.41 ± 0.05 V from that of the stack with no layer, for an unknown cause. So the zero of these shifts is unsure by about that much, and those from the blank were mostly more negative than the measured ones.", "threshold_shift_of_all_cells_V": {"mean": 0.295, "standard_error": 0.088, "cells": 125, "mean_from_the_stack_with_no_layer": 0.718}, "r2SCAN": {"vacuum_step_hafnia_less_silica_eV": -4.788, "slab_gap_eV": 0.266, "highest_filled_state_shares": {"Si": 0.05, "O": 0.94, "Hf": 0.0, "Al": 0.0}, "lowest_empty_state_shares": {"Si": 0.0, "O": 0.39, "Hf": 0.61, "Al": 0.0}, "threshold_shift_V": 2.817, "largest_force_left_eV_per_angstrom": 0.082, "dopants": {"Al": {"effective_coordination_number": 4.14, "oxygen_bond_angstrom": 1.795, "share_of_its_oxygens_on_Si": 0.39, "share_of_its_oxygens_on_Hf": 0.56}}, "Si_O_Si_bridges": 41, "oxygens_on_one_Si": 15, "O_O_bonds": 0}, "structure_from_the_learned_potentials": {"cell_angstrom": [10.5, 10.5, 29.0], "elements": "Si O Si O O Si Si O Si O O O O Si O Si O O O O Si O Si O O Si Si Si O O O O Si O O Si O O O Si O O O Si O Si O O O O O O O Si Si O O O O O O O Si Si Si O Si O O Si O O O Hf O O O Hf Hf O Hf O O O O O O O O O O Hf O O O Hf O O O Hf O O O O O Hf O O O Hf O Hf O Hf Hf O Hf O O O O O Hf Hf O Hf Hf O O O Hf O Hf Hf O O Hf O O O Hf O Hf Hf O O O Al Al Al O Al O Al O O Al Al Al O O O O O O O O O Al Al Al Al O O", "tags": "000011000110111111111010000111101010110101001101010011001110000000001100122111212212122122211111112122112221221221221211122211112212211221222111111111111111111111111111111111", "positions_angstrom": [[4.75, 7.036, 8.484], [2.42, 5.132, 5.739], [0.911, 1.338, 6.004], [9.968, 1.146, 5.234], [8.092, 0.737, 11.772], [7.222, 5.569, 9.117], [4.015, 5.354, 6.116], [6.361, 6.863, 8.694], [9.177, 10.267, 5.668], [10.104, 7.881, 9.584], [5.899, 10.018, 12.04], [8.077, 5.046, 7.837], [10.335, 4.672, 12.783], [5.218, 10.172, 13.495], [6.23, 4.461, 9.697], [8.895, 7.593, 10.632], [3.547, 4.354, 9.873], [7.666, 8.065, 16.625], [2.939, 9.557, 11.36], [1.997, 8.955, 9.112], [2.073, 4.719, 9.257], [4.184, 5.686, 7.725], [3.45, 9.215, 9.835], [8.884, 2.545, 7.949], [4.571, 6.675, 5.328], [6.017, 2.934, 6.091], [1.333, 4.062, 6.332], [7.105, 10.25, 10.926], [7.428, 5.566, 13.731], [6.176, 9.947, 14.771], [3.98, 9.135, 13.796], [9.097, 10.41, 7.308], [0.662, 3.613, 11.872], [2.568, 8.235, 5.347], [9.364, 7.338, 12.155], [8.727, 3.839, 6.976], [7.822, 8.82, 10.625], [6.989, 0.571, 9.546], [7.56, 3.459, 5.887], [5.782, 5.541, 14.053], [10.188, 4.301, 6.339], [7.009, 2.401, 14.056], [1.618, 2.688, 5.498], [0.97, 7.788, 8.7], [1.649, 6.286, 8.922], [9.613, 0.971, 11.304], [4.386, 8.223, 7.424], [10.374, 10.451, 12.379], [6.209, 0.022, 7.343], [9.843, 0.664, 9.734], [0.701, 8.116, 7.165], [10.209, 9.089, 5.147], [1.046, 4.261, 10.436], [0.103, 0.307, 13.956], [6.171, 10.5, 5.713], [0.667, 1.459, 7.603], [8.232, 6.139, 10.252], [4.424, 10.289, 9.185], [4.124, 7.659, 9.846], [5.818, 1.536, 5.252], [7.659, 10.104, 5.137], [1.819, 3.884, 7.854], [4.148, 8.184, 5.802], [5.887, 1.155, 8.453], [1.2, 8.951, 5.861], [4.926, 4.071, 5.699], [9.696, 1.158, 8.193], [5.078, 9.391, 5.212], [10.059, 2.466, 11.572], [4.96, 3.567, 10.234], [1.77, 10.483, 5.873], [5.759, 2.565, 7.662], [6.835, 4.346, 20.218], [4.453, 2.563, 23.438], [0.453, 9.566, 21.85], [6.741, 2.567, 18.263], [3.937, 6.464, 18.462], [5.321, 9.522, 19.675], [7.119, 7.812, 22.336], [9.715, 6.4, 14.77], [4.456, 6.061, 23.437], [3.31, 0.813, 23.86], [3.666, 9.443, 18.31], [5.752, 7.811, 23.808], [0.915, 7.758, 16.493], [0.455, 6.065, 21.85], [5.704, 9.565, 21.852], [8.903, 6.184, 17.927], [0.5, 4.312, 23.805], [8.229, 2.562, 22.047], [8.232, 6.063, 22.045], [8.373, 2.338, 15.345], [6.809, 0.773, 20.215], [9.235, 9.392, 18.057], [4.482, 7.895, 20.37], [5.39, 6.193, 19.811], [7.992, 0.698, 16.412], [1.597, 0.707, 20.156], [8.56, 4.313, 23.858], [0.232, 6.052, 19.711], [5.701, 2.564, 21.851], [3.312, 7.814, 23.859], [1.557, 4.324, 20.218], [9.518, 7.752, 19.889], [0.45, 2.562, 21.847], [9.705, 2.562, 23.434], [3.309, 4.313, 23.863], [3.78, 7.358, 16.193], [5.751, 4.312, 23.807], [9.708, 9.562, 23.438], [9.583, 0.787, 19.898], [9.704, 6.062, 23.435], [0.503, 0.814, 23.807], [7.996, 4.261, 18.442], [1.868, 4.313, 22.334], [2.982, 9.564, 22.048], [2.643, 0.768, 18.502], [5.704, 6.062, 21.85], [6.442, 9.979, 17.981], [6.314, 5.614, 18.015], [1.158, 9.924, 17.885], [8.562, 0.815, 23.862], [4.455, 9.563, 23.437], [7.118, 0.813, 22.337], [1.517, 5.795, 18.201], [0.104, 9.5, 19.769], [8.046, 6.172, 15.931], [4.301, 1.058, 19.548], [2.979, 2.564, 22.049], [2.982, 6.062, 22.048], [5.484, 2.68, 19.826], [5.752, 0.814, 23.809], [1.868, 0.812, 22.333], [2.522, 7.759, 17.889], [5.032, 2.051, 9.739], [8.23, 9.563, 22.054], [1.87, 7.813, 22.334], [1.554, 7.905, 19.881], [8.561, 7.81, 23.862], [0.502, 7.814, 23.806], [7.118, 4.313, 22.334], [9.546, 4.377, 19.81], [8.011, 0.888, 18.539], [0.222, 2.646, 19.689], [6.87, 7.834, 19.693], [1.785, 0.262, 13.867], [3.733, 4.483, 16.968], [4.8, 5.946, 16.961], [3.558, 7.382, 14.405], [0.97, 6.775, 14.945], [1.881, 2.674, 18.348], [2.674, 1.815, 13.71], [6.004, 6.03, 15.616], [10.476, 9.256, 16.691], [9.288, 2.544, 18.143], [5.203, 3.55, 11.841], [2.71, 4.412, 18.577], [2.401, 9.309, 12.924], [8.254, 7.831, 18.508], [4.21, 4.189, 19.63], [10.019, 1.736, 14.436], [8.189, 4.164, 16.294], [10.157, 9.737, 15.076], [2.295, 5.612, 14.85], [4.778, 6.586, 13.422], [2.747, 2.537, 15.251], [4.909, 4.134, 14.352], [1.867, 7.873, 13.83], [6.952, 9.699, 16.286], [9.167, 5.901, 13.06], [5.485, 2.736, 13.294], [3.209, 4.172, 15.312], [1.941, 2.908, 12.589], [4.464, 1.223, 13.473]]}, "structure_after_r2SCAN": {"cell_angstrom": [10.5, 10.5, 29.0], "elements": "Si O Si O O Si Si O Si O O O O Si O Si O O O O Si O Si O O Si Si Si O O O O Si O O Si O O O Si O O O Si O Si O O O O O O O Si Si O O O O O O O Si Si Si O Si O O Si O O O Hf O O O Hf Hf O Hf O O O O O O O O O O Hf O O O Hf O O O Hf O O O O O Hf O O O Hf O Hf O Hf Hf O Hf O O O O O Hf Hf O Hf Hf O O O Hf O Hf Hf O O Hf O O O Hf O Hf Hf O O O Al Al Al O Al O Al O O Al Al Al O O O O O O O O O Al Al Al Al O O", "tags": "000011000110111111111010000111101010110101001101010011001110000000001100122111212212122122211111112122112221221221221211122211112212211221222111111111111111111111111111111111", "positions_angstrom": [[4.75, 7.036, 8.484], [2.42, 5.132, 5.739], [0.911, 1.338, 6.004], [9.968, 1.146, 5.234], [8.332, 0.653, 11.773], [7.243, 5.587, 9.111], [4.015, 5.354, 6.116], [6.361, 6.863, 8.694], [9.177, 10.267, 5.668], [10.061, 7.895, 9.452], [6.072, 10.158, 11.938], [8.077, 5.046, 7.837], [10.538, 4.688, 12.838], [5.56, 10.413, 13.42], [6.27, 4.492, 9.736], [8.926, 7.624, 10.539], [3.567, 4.376, 9.848], [8.312, 8.52, 16.436], [3.166, 9.811, 11.225], [2.003, 8.961, 9.151], [2.112, 4.758, 9.205], [4.184, 5.686, 7.725], [3.524, 9.33, 9.692], [8.884, 2.545, 7.949], [4.571, 6.675, 5.328], [6.017, 2.934, 6.091], [1.333, 4.062, 6.332], [7.28, 10.308, 10.84], [7.872, 5.807, 13.573], [6.601, 10.238, 14.644], [4.321, 9.39, 13.719], [9.097, 10.41, 7.308], [0.784, 3.658, 11.803], [2.568, 8.235, 5.347], [9.604, 7.485, 11.999], [8.727, 3.839, 6.976], [7.84, 8.818, 10.557], [7.106, 0.662, 9.508], [7.56, 3.459, 5.887], [6.248, 5.884, 13.848], [10.188, 4.301, 6.339], [7.468, 2.727, 13.777], [1.618, 2.688, 5.498], [0.97, 7.788, 8.7], [1.686, 6.318, 8.911], [9.8, 1.032, 11.251], [4.386, 8.223, 7.424], [10.758, 10.655, 12.283], [6.209, 0.022, 7.343], [9.948, 0.666, 9.714], [0.701, 8.116, 7.165], [10.209, 9.089, 5.147], [1.067, 4.358, 10.396], [0.544, 0.61, 13.799], [6.171, 10.5, 5.713], [0.667, 1.459, 7.603], [8.25, 6.16, 10.27], [4.442, 10.426, 9.004], [4.176, 7.757, 9.827], [5.818, 1.536, 5.252], [7.659, 10.104, 5.137], [1.819, 3.884, 7.854], [4.148, 8.184, 5.802], [5.887, 1.155, 8.453], [1.2, 8.951, 5.861], [4.926, 4.071, 5.699], [9.696, 1.158, 8.193], [5.078, 9.391, 5.212], [10.113, 2.565, 11.532], [4.981, 3.61, 10.222], [1.77, 10.483, 5.873], [5.759, 2.565, 7.662], [7.579, 4.845, 19.917], [5.236, 3.066, 23.121], [1.236, 10.07, 21.533], [7.45, 3.048, 17.986], [4.65, 6.994, 18.211], [6.013, 10.028, 19.387], [7.902, 8.316, 22.019], [10.185, 6.714, 14.594], [5.239, 6.565, 23.12], [4.093, 1.317, 23.543], [4.361, 9.91, 18.039], [6.535, 8.315, 23.491], [1.463, 8.138, 16.294], [1.238, 6.568, 21.533], [6.487, 10.069, 21.535], [9.58, 6.637, 17.714], [1.284, 4.816, 23.488], [9.012, 3.066, 21.73], [9.015, 6.567, 21.728], [8.897, 2.833, 14.981], [7.547, 1.284, 19.927], [9.899, 9.899, 17.825], [5.235, 8.39, 20.122], [6.133, 6.698, 19.5], [8.55, 1.216, 16.119], [2.36, 1.17, 19.827], [9.343, 4.817, 23.541], [0.933, 6.545, 19.413], [6.484, 3.068, 21.534], [4.095, 8.318, 23.542], [2.321, 4.816, 19.932], [10.251, 8.248, 19.608], [1.233, 3.066, 21.53], [10.488, 3.066, 23.118], [4.092, 4.817, 23.546], [4.265, 7.715, 15.926], [6.534, 4.816, 23.49], [10.491, 10.066, 23.121], [10.322, 1.273, 19.621], [10.488, 6.566, 23.118], [1.286, 1.318, 23.49], [8.748, 4.714, 18.17], [2.651, 4.817, 22.017], [3.765, 10.068, 21.731], [3.366, 1.231, 18.135], [6.487, 6.566, 21.533], [7.143, 10.449, 17.739], [7.018, 6.107, 17.67], [1.854, 10.359, 17.563], [9.345, 1.319, 23.545], [5.238, 10.067, 23.12], [7.901, 1.317, 22.02], [2.236, 6.267, 17.937], [0.842, 9.994, 19.473], [8.507, 6.598, 15.735], [5.013, 1.563, 19.208], [3.762, 3.068, 21.732], [3.766, 6.566, 21.731], [6.201, 3.17, 19.519], [6.535, 1.318, 23.492], [2.651, 1.316, 22.016], [3.178, 8.23, 17.575], [5.138, 2.09, 9.829], [9.013, 10.067, 21.737], [2.653, 8.317, 22.017], [2.28, 8.388, 19.625], [9.344, 8.314, 23.545], [1.286, 8.318, 23.489], [7.901, 4.817, 22.017], [10.31, 4.839, 19.55], [8.724, 1.366, 18.235], [0.96, 3.108, 19.382], [7.616, 8.31, 19.455], [2.21, 0.53, 13.794], [4.363, 4.915, 16.75], [5.387, 6.397, 16.705], [3.941, 7.602, 14.136], [1.417, 7.076, 14.784], [2.589, 3.15, 18.073], [3.078, 2.098, 13.543], [6.497, 6.569, 15.339], [11.088, 9.654, 16.457], [10.013, 3.016, 17.883], [5.129, 3.704, 11.858], [3.41, 4.877, 18.345], [2.757, 9.586, 12.801], [8.958, 8.304, 18.243], [4.95, 4.697, 19.356], [10.542, 2.062, 14.273], [8.779, 4.598, 16.062], [10.541, 10.062, 14.912], [2.801, 5.95, 14.679], [5.188, 6.835, 13.169], [3.242, 2.912, 15.054], [5.464, 4.473, 14.284], [2.238, 8.115, 13.618], [7.596, 10.151, 16.028], [9.561, 6.084, 12.935], [5.857, 2.992, 13.194], [3.758, 4.531, 15.128], [2.098, 2.968, 12.444], [4.866, 1.47, 13.46]]}, "run_times": ["melt and quench of 2 cells with the learned potential PET-MAD, 64 runs (174 atoms): 3,056 to 6,190 s each on 4 vCPUs (AMD EPYC).", "r²SCAN relaxation, 128 runs (174 atoms): 103 to 1,002 s each on 16 vCPUs (AMD EPYC, Intel Xeon).", "HSE06 single point, 4 runs (174 atoms): 357 to 930 s each on 16 vCPUs (AMD EPYC, Intel Xeon)."]}